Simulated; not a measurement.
{"formula": "Sr3Pd4Ga4", "space_group": "I-43m", "property": "Bader charges", "method": {"name": "r²SCAN, with Bader's analysis of the density", "program": "our DFT code", "known_error": "In our tests on over 100 crystals, our DFT code's and VASP's mean charges of an element differed by 0.01 e in the median, and by about 0.3 e at most, in perchlorates, where our DFT code's match a calculation with all the electrons."}, "notes": ["A Bader charge is not an oxidation state: in a salt it's usually smaller, and in an alloy it also counts how the atoms share the space.", "Our own script averages the atoms' charges, and gives any maximum of the density on a bond between two like atoms of a non-metal or metalloid to those atoms.", "Electrons between the atoms, as in an electride, count as an atom's unless the density has a maximum there."], "values": {"mean_charges_e": {"Sr": 1.37, "Pd": -0.94, "Ga": -0.09}, "mean_basin_volumes_Å3": {"Sr": 20.1, "Pd": 23.9, "Ga": 21.7}}, "structure": {"cell": {"a": 7.861}, "sites": [["Sr", "6b", 0, 0.5, 0.5], ["Pd", "8c", 0.1332, 0.1332, 0.1332], ["Ga", "8c", 0.3128, 0.3128, 0.3128]], "relaxed_in": "r²SCAN", "starting_structure": "a calculated one from the Alexandria database"}, "ground_state": {"method": "r²SCAN", "program": "our DFT code", "energy_above_hull_meV_per_atom": 15, "magnetic_order": "none"}, "run_times": {"this_property": ["Our DFT code, r²SCAN single point with Bader charges (11 atoms, 8×8×8 k-mesh): 26 s on 4 vCPUs (AMD EPYC)."]}}